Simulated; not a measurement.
{"formula": "Cd2MnS3", "space_group": "Cm", "property": "electric field gradients and quadrupole couplings", "method": {"name": "r²SCAN", "program": "dft", "known_error": "In our tests on 74 crystals, none a known magnet or with a U, 83 quadrupole couplings lay typically 10% from the measured ones, but small ones can be far off, and in four salts with nearly degenerate d orbitals Fe's Mössbauer splittings were mostly 1.6 to 3 times too large."}, "notes": ["The gradients are for atoms at rest. Vzz is the tensor's principal value of largest size. A coupling is the size of eQVzz/h, for the isotope's tabulated quadrupole moment Q (Stone, IAEA, INDC(NDS)-0833, 2021). A site's number counts its element's sites in the structure's order.", "The gradients are those of the magnetic state, whose order, uneven filling of the orbitals or slight distortion can give a site a gradient or an asymmetry that the structure's symmetry forbids. Where it makes a site's atoms differ, the largest is given. An NQR line leaves out the hyperfine field of that order, which would split it.", "The remaining notes are on the crystal's structure and ground state.", "A non-collinear magnetic order, of which none was calculated, may be lower.", "r²SCAN can choose the wrong magnetic order, or give one to a crystal that really has none."], "caution": "Some of these results are doubtful; see the notes after them.", "structure": {"cell": {"a": 15.1, "b": 4.083, "c": 9.72, "beta": 105.23}, "sites": [["Cd", "2a", 0, 0, 0], ["Cd", "2a", 0.0569, 0, 0.6052], ["Cd", "2a", 0.3316, 0, 0.6628], ["Cd", "2a", 0.6688, 0, 0.3255], ["Mn", "2a", 0.3885, 0, 0.2676], ["Mn", "2a", 0.7253, 0, 0.9408], ["S", "2a", 0.209, 0, 0.7996], ["S", "2a", 0.2699, 0, 0.3942], ["S", "2a", 0.537, 0, 0.4432], ["S", "2a", 0.6023, 0, 0.0582], ["S", "2a", 0.871, 0, 0.1257], ["S", "2a", 0.9308, 0, 0.7335]], "relaxed_in": "r²SCAN", "starting_structure": "a calculated one from the Materials Project"}, "values": {"sites": {"Cd1": {"Vzz_1e21_V_per_m2": -0.58, "asymmetry": 0.63}, "Cd2": {"Vzz_1e21_V_per_m2": -1.61, "asymmetry": 0.19}, "Cd3": {"Vzz_1e21_V_per_m2": 1.08, "asymmetry": 0.47}, "Cd4": {"Vzz_1e21_V_per_m2": -0.7, "asymmetry": 0.32}, "Mn1": {"Vzz_1e21_V_per_m2": 0.5, "asymmetry": 0.86, "Vzz_axis": "at 54° to its shortest bond (to S)", "isotope": "55Mn", "quadrupole_coupling_size_MHz": 3.97, "highest_NQR_line_MHz": 1.07}, "Mn2": {"Vzz_1e21_V_per_m2": 0.44, "asymmetry": 0.91, "Vzz_axis": "along c", "isotope": "55Mn", "quadrupole_coupling_size_MHz": 3.48, "highest_NQR_line_MHz": 0.934}, "S1": {"Vzz_1e21_V_per_m2": -1.86, "asymmetry": 0.56, "isotope": "33S", "quadrupole_coupling_size_MHz": 3.13, "highest_NQR_line_MHz": 1.64}, "S2": {"Vzz_1e21_V_per_m2": -1.39, "asymmetry": 0.16, "isotope": "33S", "quadrupole_coupling_size_MHz": 2.34, "highest_NQR_line_MHz": 1.17}, "S3": {"Vzz_1e21_V_per_m2": -1.45, "asymmetry": 0.35, "isotope": "33S", "quadrupole_coupling_size_MHz": 2.44, "highest_NQR_line_MHz": 1.24}, "S4": {"Vzz_1e21_V_per_m2": -1.26, "asymmetry": 0.17, "isotope": "33S", "quadrupole_coupling_size_MHz": 2.12, "highest_NQR_line_MHz": 1.07}, "S5": {"Vzz_1e21_V_per_m2": 2.16, "asymmetry": 0.35, "isotope": "33S", "quadrupole_coupling_size_MHz": 3.63, "highest_NQR_line_MHz": 1.85}, "S6": {"Vzz_1e21_V_per_m2": 0.6, "asymmetry": 0.51, "isotope": "33S", "quadrupole_coupling_size_MHz": 1.0, "highest_NQR_line_MHz": 0.524}}}, "ground_state": {"method": "r²SCAN", "program": "dft", "energy_above_hull_meV_per_atom": 13, "magnetic_order": "antiferromagnetic"}, "notes_on_the_results": {"notes": ["By Löwdin's projections, Mn1's d orbitals hold 5.34 electrons, and dxy + dx²−y² − (dxz + dyz)/2 − dz² is +0.01, with z along the axis of Vzz; Mn2's d orbitals hold 5.34 electrons, and dxy + dx²−y² − (dxz + dyz)/2 − dz² is 0.00, with z along the axis of Vzz. These counts move charge from anions to cations, so they compare only between sites with like neighbours, and to about 0.03 electron. A positive imbalance makes Vzz more positive, but uneven p orbitals, which aren't counted, often outweigh it.", "Where the asymmetry is near 1, Vzz's sign and axis say little.", "The remaining notes are on the crystal's structure and ground state.", "In its magnetic order, a distortion shifts atoms by up to 0.02 Å, which is averaged out in the structure that is given.", "Without a U, the gap in r²SCAN of a compound with moments on an open d shell can be several times too narrow."]}, "run_times": {"this_property": ["r²SCAN single point with electric field gradients (24 atoms, 96 k-points, spin-polarised): 55 s on 16 vCPUs (AMD EPYC).", "r²SCAN single point (24 atoms, 96 k-points, spin-polarised): 2.0 min on 16 vCPUs (Intel Xeon).", "Together these used 46 vCPU-minutes."]}}